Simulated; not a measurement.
{"formula": "Y2MnCoGe2C", "space_group": "Cm", "property": "relaxed structure and formation energy", "method": {"name": "r²SCAN", "program": "dft", "known_error": "On magnetic metals in our tests, it missed measured formation enthalpies by 0.08 eV per atom and volumes by 2% on average. Its competing phases and elements may have used one too. Put on one zero, their energies agreed within 0.13 meV per atom in nine of ten, but about one magnetic run in fifty ended in another state."}, "notes": ["A learned potential took the relaxation's first steps, and DFT finished it. No distortion of lower symmetry was looked for, except any that an order of spins or orbitals brings, so the crystal may be unstable against one.", "The hull is built from a list of measured and predicted phases of these elements, in the same method. Most of those were relaxed by a learned potential and then loosely by DFT, which in a few left the potential's cell as it was.", "In our tests the cohesive energies of 22 transition metals missed by 0.4 eV per atom on average, and a compound carries its elements' errors in proportion.", "The states at the Fermi level are averaged over about 0.1 eV.", "A label such as Y1 counts that element's sites, in the structure's order.", "Our list of phases has no other structure of this formula, so none was compared.", "r²SCAN puts the magnetic metals Cr, Fe and Co too low in energy beside many of their compounds, so one that has been made can seem unstable, most of all where that element is among its competing phases. In our tests, the formation energies of CoSb, Co₂P, Zr₂Co, HfCo₂, FeGe, FeSi and Cr₃Si lay about 0.1 to 0.2 eV per atom above measured ones, but those of Pt's alloys with Cr or Fe (CrPt₃, FePt, FePt₃ and Fe₃Pt) lay about as far below.", "r²SCAN can give a metal moments that are too large, or that the real one lacks, and can choose the wrong order."], "values": {"formation_energy_eV_per_atom": -0.634, "energy_above_hull_meV_per_atom": 8, "cohesive_energy_eV_per_atom": 5.14, "band_gap_eV": 0.0, "states_at_fermi_level_per_eV_per_atom": 0.43, "unenhanced_sommerfeld_coefficient_mJ_per_K2_per_mol_of_atoms": 1.02, "density_g_per_cm3": 6.43, "volume_Å3_per_atom": 16.55, "magnetic_order": "antiferromagnetic", "kind_of_order_is_decided_in_this_method": true, "net_moment_μB_per_formula_unit": 0.0, "dimensions_of_bonding": 3, "is_polar": true, "nearest_neighbours_Å": {"Co–C": 1.81, "Mn–C": 1.86, "Co–Ge": 2.4, "Mn–Ge": 2.44, "Y–C": 2.57}, "neighbours": {"Y1": "2 C at 2.58 Å (98° apart), 5 Ge (2 at 3.03, 1 at 3.04 and 2 at 3.06 Å), 2 Co at 3.09 Å, 3 Mn (2 at 3.23 and 1 at 3.29 Å) and 1 Y at 3.36 Å", "Y2": "2 C at 2.57 Å (99° apart), 5 Ge (1 at 2.95, 2 at 3.02 and 2 at 3.13 Å), 2 Mn at 3.09 Å, 3 Co (2 at 3.23 and 1 at 3.29 Å) and 1 Y at 3.36 Å", "Mn": "1 C at 1.86 Å, 3 Ge (2 at 2.44 and 1 at 2.46 Å), 2 Co at 2.84 Å and 5 Y (2 at 3.09, 2 at 3.23 and 1 at 3.29 Å)", "Co": "1 C at 1.81 Å, 3 Ge (2 at 2.40 and 1 at 2.45 Å), 2 Mn at 2.84 Å and 5 Y (2 at 3.09, 2 at 3.23 and 1 at 3.29 Å)", "Ge1": "2 Co at 2.40 Å, 1 Mn at 2.46 Å, 1 Ge at 2.68 Å and 5 Y (1 at 2.95, 2 at 3.03 and 2 at 3.13 Å)", "Ge2": "2 Mn at 2.44 Å, 1 Co at 2.45 Å, 1 Ge at 2.68 Å and 5 Y (2 at 3.02, 1 at 3.04 and 2 at 3.06 Å)", "C": "1 Co at 1.81 Å, 1 Mn at 1.86 Å (Co–C–Mn 179°) and 4 Y (2 at 2.57 and 2 at 2.58 Å) [CCoMnY₄ octahedron, angles 81 to 99°]"}, "shortest_distances_of_other_pairs_Å": {"Mn–Mn": 3.91, "Co–Co": 3.91}, "lowest_mixture_of_other_formulas": [{"formula": "Y2Co2Ge2C", "space_group": "C2/m", "share_of_atoms": 0.5, "formation_energy_eV_per_atom": -0.625, "structure_is_from": "OQMD"}, {"formula": "Y2Mn2Ge2C", "space_group": "C2/m", "share_of_atoms": 0.5, "formation_energy_eV_per_atom": -0.66, "structure_is_from": "Alexandria"}], "energy_above_that_mixture_meV_per_atom": 8}, "structure": {"cell": {"a": 10.789, "b": 3.909, "c": 6.907, "beta": 127.31}, "sites": [["Y", "2a", 0, 0, 0], ["Y", "2a", 0.1257, 0, 0.579], ["Mn", "2a", 0.3659, 0, 0.206], ["Co", "2a", 0.7592, 0, 0.3723], ["Ge", "2a", 0.4054, 0, 0.5962], ["Ge", "2a", 0.7087, 0, 0.975], ["C", "2a", 0.5659, 0, 0.2927]], "relaxed_in": "r²SCAN", "before_relaxation": {"source": "a calculated one from the Open Quantum Materials Database", "space_group": "Cm", "cell": {"a": 10.709, "b": 3.975, "c": 6.825, "beta": 128.23}, "sites": [["Y", "2a", 0, 0, 0], ["Y", "2a", 0.1153, 0, 0.5786], ["Mn", "2a", 0.3628, 0, 0.2023], ["Co", "2a", 0.7546, 0, 0.3791], ["Ge", "2a", 0.3938, 0, 0.5807], ["Ge", "2a", 0.7198, 0, 0.9977], ["C", "2a", 0.5552, 0, 0.2869]]}}, "notes_on_the_results": {"notes": ["The formation energy is relative to hcp Y (ferromagnetic in r²SCAN, unlike the real metal; the moments lower it by about 40 meV per atom), antiferromagnetic δ-Mn (lower in r²SCAN than its usual form), ferromagnetic fcc Co (lower in r²SCAN than its usual form), diamond Ge and graphite."]}, "run_times": {"relaxation_and_ground_state": ["The learned potential PET-OMat, first guess at the structure, which DFT may not use (7 atoms): 19 s on 4 vCPUs (AMD EPYC).", "r²SCAN single point (7 atoms, 96 k-points, spin-polarised): 43 s on 4 vCPUs (AMD EPYC).", "r²SCAN single point, 8 runs (spin-polarised, light settings): from 63 s (14 atoms, 200 k-points) to 2.8 min (14 atoms, 180 k-points) on 16 vCPUs (AMD EPYC), summing to 13 min.", "r²SCAN relaxation, 3 runs: from 21 s (7 atoms, 360 k-points, 7 steps) to 30 s (7 atoms, 360 k-points, spin-polarised, 7 steps) on 16 vCPUs (AMD EPYC), summing to 80 s.", "r²SCAN single point (7 atoms, 400 k-points, light settings): 17 s on 4 vCPUs (AMD EPYC).", "r²SCAN single point, 14 runs (spin-polarised): from 14 s (7 atoms, 360 k-points, light settings) to 65 s (14 atoms, 432 k-points) on 16 vCPUs (AMD EPYC), summing to 6.5 min.", "r²SCAN single point with band energies (14 atoms, 432 k-points, bands at 264 k-points, spin-polarised): 85 s on 16 vCPUs (AMD EPYC).", "Together these used 6.1 vCPU-hours."]}}